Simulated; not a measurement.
{"formula": "Rb2Mg3PaF12", "space_group": "R-3m", "property": "relaxed structure and formation energy", "method": {"name": "r²SCAN", "program": "dft", "known_error": "On compounds of Pa to Cm in our tests, with or without rVV10, it missed over 50 measured formation enthalpies by 0.07 to 0.08 eV per atom and 147 volumes by 2.2% on average. Its competing phases and elements may have used any of our builds. Put on one zero, their energies agreed within 0.13 meV per atom in nine of ten, but about one magnetic run in fifty ended in another state."}, "notes": ["A learned potential took the relaxation's first steps, and DFT finished it. No distortion of lower symmetry was looked for, except any that an order of spins or orbitals brings, so the crystal may be unstable against one.", "The values with spin–orbit coupling rest on a further run, with no atom moved and the spins started along c. All the others leave it out. With Pa to Cm we haven't tested the coupling's effect on the formation energy against measurement, and it can differ much between functionals and between programs.", "The hull is built from a list of measured and predicted phases of these elements, in the same method. Most of those were relaxed by a learned potential and then loosely by DFT, which in a few left the potential's cell as it was.", "In our tests the cohesive energies of Th to Cm missed by up to 1 eV per atom.", "A label such as F1 counts that element's sites, in the structure's order.", "The formation energy is relative to bcc Rb, hcp Mg, tetragonal Pa and F₂ molecules.", "Our list of phases has no other structure of this formula, so none was compared.", "Few compounds of Pa have been made, so a missing competing phase is likelier than usual.", "A partly filled 5f shell has several states in r²SCAN, and a calculation can end in one that is up to 0.1 eV per atom above the lowest, with another gap and another ranking of the magnetic orders.", "The moments on protactinium are the spins alone, without the orbital moment, which opposes the spin and is usually as large or larger. The real moments on protactinium, and their order, may be quite different, or they may vanish.", "Protactinium has no stable isotope, so this crystal is radioactive.", "With spin–orbit coupling a gap in r²SCAN is usually too narrow, so it needn't be nearer the real one than the gap without.", "r²SCAN can choose the wrong magnetic order, or give one to a crystal that really has none."], "caution": "Some of these results are doubtful; see the notes after them.", "structure": {"cell": {"a": 7.409, "c": 16.551}, "sites": [["Rb", "6c", 0, 0, 0.3951], ["Mg", "9d", 0.5, 0, 0.5], ["Pa", "3a", 0, 0, 0], ["F", "18h", 0.1225, 0.8775, 0.1474], ["F", "18h", 0.169, 0.831, 0.9541]], "relaxed_in": "r²SCAN", "before_relaxation": {"source": "a calculated one from the Alexandria database", "space_group": "R-3m", "cell": {"a": 7.504, "c": 17.314}, "sites": [["Rb", "6c", 0, 0, 0.3932], ["Mg", "9d", 0.5, 0, 0.5], ["Pa", "3a", 0, 0, 0], ["F", "18h", 0.1242, 0.8758, 0.1535], ["F", "18h", 0.1633, 0.8367, 0.9521]]}}, "values": {"formation_energy_eV_per_atom": -3.726, "energy_above_hull_meV_per_atom": 43, "cohesive_energy_eV_per_atom": 5.03, "band_gap_eV": 1.25, "gap_is_direct": true, "least_direct_gap_eV": 1.25, "density_g_per_cm3": 4.45, "volume_Å3_per_atom": 14.57, "magnetic_order": "ferromagnetic", "kind_of_order_is_decided_in_this_method": false, "net_moment_μB_per_formula_unit": 1.0, "formation_energy_with_spin_orbit_eV_per_atom": -3.725, "band_gap_with_spin_orbit_eV": 1.01, "dimensions_of_bonding": 3, "is_polar": false, "nearest_neighbours_Å": {"Mg–F": 1.95, "Pa–F": 2.3, "Rb–F": 2.76}, "neighbours": {"Rb": "9 F (3 at 2.76, 3 at 3.05 and 3 at 3.40 Å) [6 more F at 3.71 Å]", "Mg": "6 F (4 at 1.95 and 2 at 2.00 Å) [MgF₆ octahedron, angles 81 to 99°]", "Pa": "12 F (6 at 2.30 and 6 at 2.90 Å) [distorted PaF₁₂ icosahedron]", "F1": "2 Mg at 1.95 Å (144° apart), 1 Pa at 2.90 Å and 2 Rb at 3.05 and 3.40 Å", "F2": "1 Mg at 2.00 Å, 1 Pa at 2.30 Å and 1 Rb at 2.76 Å"}, "shortest_distances_of_other_pairs_Å": {"Rb–Rb": 3.47, "Mg–Pa": 3.49, "Mg–Mg": 3.7}, "lowest_mixture_of_other_formulas": [{"formula": "RbMgF3", "space_group": "Pm-3m", "share_of_atoms": 0.463, "formation_energy_eV_per_atom": -3.541, "structure_is_from": "the Materials Project"}, {"formula": "RbPa3F13", "space_group": "Pmc2_1", "share_of_atoms": 0.315, "formation_energy_eV_per_atom": -4.058, "structure_is_by_analogy": true}, {"formula": "MgF2", "space_group": "P4_2/mnm", "share_of_atoms": 0.222, "formation_energy_eV_per_atom": -3.835, "structure_is_from": "the Materials Project"}], "energy_above_that_mixture_meV_per_atom": 43}, "notes_on_the_results": {"notes": ["The lowest orders that were compared lie within 1 meV per magnetic atom of each other, so in this method the crystal would order only below about 10 K, if at all, unless other pairs of spins couple more strongly.", "Through its 6 F, Mg shares faces with 2 Pa, and corners with 4 Mg (Mg–F–Mg 144°). Through its 12 F, Pa shares faces with 6 Mg. That count leaves out Rb.", "The magnetic order is undecided, since the lowest states are too close to rank with confidence.", "The band gap is direct, at the zone-boundary point k = (0.5, 0, 0.5). Both edges of the gap belong to the majority spin. The valence bands are as high at Γ, to within 0.01 eV. r²SCAN puts the filled 5f levels of protactinium too high and the empty ones too low, so the real gap may be much wider than r²SCAN's, as it was by 1.5 to 2 eV in our tests of three dioxides. Here k is in the reciprocal axes of the conventional cell."]}, "run_times": {"relaxation_and_ground_state": ["The learned potential PET-MAD, first guess at the structure, which DFT may not use (18 atoms): 12 s on 4 vCPUs (AMD EPYC).", "r²SCAN single point, 5 runs: from 9 s (18 atoms, 50 k-points, light settings) to 21 s (18 atoms, 50 k-points, spin-polarised) on 4 vCPUs (Intel Xeon), summing to 67 s.", "r²SCAN single point, 5 runs (spin-polarised): from 12 s (18 atoms, 6×6×6 k-mesh) to 57 s (36 atoms, 108 k-points) on 16 vCPUs (Intel Xeon), summing to 1.9 min.", "r²SCAN relaxation (18 atoms, 50 k-points, spin-polarised, 5 steps): 15 s on 16 vCPUs (Intel Xeon).", "r²SCAN single point with band energies, 2 runs (18 atoms, 6×6×6 k-mesh, spin-polarised): 8 s (bands at 8 k-points) and 15 s (bands at 32 k-points) on 16 vCPUs.", "r²SCAN single point with band energies (18 atoms, 3×3×3 k-mesh, bands at 15 k-points, spin-polarised): 23 s on 4 vCPUs (Intel Xeon).", "r²SCAN+SOC single point with band energies, 2 runs (18 atoms, 3×3×3 k-mesh): 6 s (with a search for the band edges over many further k-points) and 23 s (bands at 15 k-points) on 16 vCPUs.", "Together these used 55 vCPU-minutes."]}}